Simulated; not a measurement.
{"formula": "ScNbO4", "space_group": "Pnc2", "property": "point defect", "of": {"defect": "Mg on Sc's site"}, "method": {"name": "r²SCAN supercell at one k-point, searched from several starting structures in PBEsol, relaxed in VASP, given its energies by single points in our DFT code, corrected for its size, and set against HSE06's band edges", "program": "VASP 6.6.1 for the supercells' structures, with our DFT code for their energies, our DFT code for the band edges and the permittivity, and pydefect 0.10.1 for the correction", "known_error": "Twenty-four acceptors' levels were 0.26 eV from measured ones on average, and mostly too deep; formation energies were 0.5 eV off for Schottky and Frenkel pairs, nearly all in halides, and a like calculation of neutral oxygen vacancies was 0.8 eV off. All those tests but the oxygen vacancies' had VASP's energies for the supercells, and not our DFT code's. The cells weren't relaxed again in our DFT code, which would usually change the energies only slightly. A capture's relaxation and emission peak are more sensitive to that."}, "notes": ["Charges from +3 to −1 were calculated, in a supercell of 96 atoms whose images lie 11.2 Å apart. There, at one mean-value k-point, away from Γ, VASP relaxed 15 defect structures with PBEsol, and then, with r²SCAN, the best at each charge that the defect held. A relaxation stops, often at its first step in the second functional, once it is predicted to gain under 4 meV more in the first or 8 meV in the second, and that gain is counted. One that runs out of steps may have up to 50 meV left. The size correction (after Kumagai and Oba) uses a static permittivity of 18 to 29 by axis.", "The remaining notes are on the crystal's structure and ground state.", "In a wide-gap oxide of Ti, V, Nb, Ta, Mo or W, the gap in r²SCAN is typically 0 to 15% below the measured edge of absorption, by our tests."], "structure": {"cell": {"a": 5.104, "b": 4.813, "c": 5.705}, "sites": [["Sc", "2a", 0, 0, 0], ["Nb", "2b", 0.5, 0, 0.3667], ["O", "4c", 0.189, 0.2115, 0.2853], ["O", "4c", 0.337, 0.7397, 0.5658]], "relaxed_in": "r²SCAN", "starting_structure": "a calculated one from the Alexandria database"}, "values": {"host_band_gap_eV": 4.92, "stable_charges": [2, 1, 0, -1], "transition_levels": [{"charges": "+2/+1", "above_valence_band_eV": null, "below_conduction_band_eV": null}, {"charges": "+1/0", "above_valence_band_eV": 0.93, "below_conduction_band_eV": 3.99}, {"charges": "0/-1", "above_valence_band_eV": 0.96, "below_conduction_band_eV": 3.96}], "formation_energy_with_fermi_level_at_valence_band_top_eV": {"+2": null, "+1": null, "0": 1.91, "-1": 2.87}, "formation_energy_with_fermi_level_in_mid_gap_eV": 0.41, "growth_for_these_energies": {"favours_the_defect": "most", "chemical_potentials_from_elements_at_0_K_eV": {"Mg": -4.96, "Sc": -7.99}, "in_equilibrium_with": ["O₂ gas at 1000 K and 1 bar", "solid Sc₂O₃ from the Materials Project", "solid MgNb₂O₆ from the Materials Project"]}, "unpaired_electrons": {"+2": null, "+1": null, "0": 1, "-1": 0}, "capture_of_a_carrier": {"charge_before": 0, "captures": "electron", "zero_phonon_line_eV": 3.96, "relaxation_energy_eV": null, "mean_phonon_energy_meV": null, "huang_rhys_factor": null, "classical_barrier_to_nonradiative_capture_eV": null, "emission_peak_if_radiative_eV": null, "emission_width_at_300_K_eV": null}}, "ground_state": {"method": "r²SCAN", "program": "our DFT code", "energy_above_hull_meV_per_atom": 14, "magnetic_order": "none"}, "notes_on_the_results": {"notes": ["Aligned by the mean electrostatic potential, HSE06's valence-band top lies 0.71 eV below r²SCAN's, and its conduction-band bottom 0.43 eV above r²SCAN's, whose gap is 3.78 eV with the supercell's settings. Unless it is said below, a deep level stays put while those edges move, so its depth changes by that edge's shift.", "The formation energies and levels are from single points in our DFT code with r²SCAN, at the same k-point, on the structures that VASP relaxed: the perfect cell's and the defect's at charges of +3, +2, +1, 0 and −1. The elements' energies are our DFT code's too, as the chemical potentials are. The structures, the spins, the orbitals that decide which states count and the relaxation that follows a capture are VASP's. So are r²SCAN's own gap and band edges above, and the energy by which the perfect crystal traps a carrier, which therefore compares only roughly with the energies here.", "At a charge of −1, it has 6 O at 2.08 to 2.14 Å, where Sc had 6 O at 2.09 to 2.15 Å. At a charge of 0, with one unpaired electron and 72% of the atoms' spin on one O, it has 6 O at 2.04 to 2.13 Å, where Sc had 6 O at 2.09 to 2.15 Å. At a charge of +1, it has 6 O at 1.96 to 2.22 Å, where Sc had 6 O at 2.09 to 2.15 Å, and lies 0.3 Å off the site, and one O atom has moved 1.0 Å off its site, and two O have formed a bond of 1.50 Å. At a charge of +2, with one unpaired electron and 75% of the atoms' spin on two O, it has 6 O at 1.91 to 2.28 Å, where Sc had 6 O at 2.09 to 2.15 Å, and lies 0.4 Å off the site, and one O atom has moved 1.2 Å off its site, and two O have formed a bond of 1.39 Å.", "At a charge of 0 the defect can capture an electron from the conduction-band bottom, which frees 3.96 eV. The energy that the atoms then give to phonons is too sensitive to the small forces that were left on the initial structure, so it isn't given, and nor is what follows from it. Any error in HSE06's gap passes into these energies. The electron is taken from its band's edge, though by this method it first traps itself in this crystal, by 0.51 eV, which would lower the zero-phonon line by as much.", "O₂ is taken as no richer than at 1000 K and 1 bar, and all else is at 0 K. With the Fermi level less than 2.05 eV below the conduction-band bottom its energy is below zero, so it would form until it had pushed the Fermi level back.", "The charges +1 and 0 are stable by 0.03 eV at most, which is within this method's error, so they may not all be stable. This Mg has no valence electron left to give once the defect's charge is −1, so at +1 the further holes are on the host's atoms. Only the nearest neighbours are listed, so longer bonds may be left out. In such a compound of Nb, HSE06's gap may be too wide as well as too narrow, and the levels' depths err with it. The edges' error also passes into the formation energies of charged states, and of those with a shallow or localised carrier.", "With two or more holes, this defect may have a lower structure than the search found, since two O atoms can then bond, and not every pair was tried. So the values that this is likeliest to change aren't given, and the others are for the structures that were found.", "The remaining notes are on the crystal's structure and ground state.", "The crystal lies 14 meV per atom above another structure of this formula, one from the Materials Project in space group P2/c."]}, "run_times": {"this_property": ["Our DFT code, r²SCAN single point (12 atoms, 72 k-points): 8 s on 4 vCPUs (AMD EPYC).", "Our DFT code, HSE06 single point with band energies (12 atoms, 36 k-points, bands at 2 k-points): 35 s on 16 vCPUs (AMD EPYC).", "Our DFT code, r²SCAN single point with band energies (12 atoms, 128 k-points, bands at 4 k-points): 10 s on 4 vCPUs (AMD EPYC).", "Our DFT code, r²SCAN DFPT Γ-point phonons, permittivity and Born charges with their ground state (12 atoms, 72 k-points, further k-points of its own for the field's response): 21 s on 16 vCPUs (AMD EPYC).", "pydefect, finite-size charge corrections, 18 runs: 2 to 4 s each on 4 vCPUs (AMD EPYC), summing to 47 s.", "Our DFT code, r²SCAN single point, 6 runs (96 atoms, 1 k-point): from 55 s (charged cell) to 2.0 min (spin-polarised) on 4 vCPUs (Intel Xeon), summing to 8.2 min.", "Its runs, timed or not, include those on the perfect crystal, and any on an element, but not those behind its hull of competing phases."]}}